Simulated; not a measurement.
{"formula": "Ca8Rh2In", "space_group": "C2", "property": "relaxed structure and formation energy", "method": {"name": "r²SCAN", "program": "dft", "known_error": "On alloys and other crystals with few anions or none in our tests, it missed measured formation enthalpies by 0.05 eV per atom and volumes by 1.5% on average. Its competing phases and elements may have used any of our builds. Put on one zero, their energies agreed within 0.13 meV per atom in nine of ten, but about one magnetic run in fifty ended in another state."}, "notes": ["A learned potential took the relaxation's first steps, and DFT finished it. No distortion of lower symmetry was looked for, except any that an order of spins or orbitals brings, so the crystal may be unstable against one.", "The hull is built from a list of measured and predicted phases of these elements, in the same method. Most of those were relaxed by a learned potential and then loosely by DFT, which in a few left the potential's cell as it was.", "In our tests the cohesive energies of 22 transition metals missed by 0.4 eV per atom on average, and a compound carries its elements' errors in proportion.", "The states at the Fermi level are averaged over about 0.1 eV.", "A label such as Ca1 counts that element's sites, in the structure's order.", "The formation energy is relative to fcc Ca, fcc Rh and tetragonal In.", "Our list of phases has no other structure of this formula, so none was compared."], "structure": {"cell": {"a": 9.221, "b": 13.779, "c": 6.754, "beta": 124.99}, "sites": [["Ca", "4c", 0.1056, 0, 0.3129], ["Ca", "4c", 0.1546, 0.3708, 0.9034], ["Ca", "4c", 0.2053, 0.643, 0.0184], ["Ca", "4c", 0.2123, 0.75, 0.5156], ["Rh", "2a", 0, 0.1945, 0], ["Rh", "2a", 0, 0.8188, 0], ["In", "2b", 0, 0.5448, 0.5]], "relaxed_in": "r²SCAN", "before_relaxation": {"source": "a calculated one from the Alexandria database", "space_group": "C2", "cell": {"a": 9.236, "b": 13.786, "c": 6.704, "beta": 124.36}, "sites": [["Ca", "4c", 0.1044, 0, 0.3122], ["Ca", "4c", 0.1544, 0.3688, 0.9029], ["Ca", "4c", 0.2054, 0.6396, 0.0232], ["Ca", "4c", 0.2106, 0.7502, 0.5165], ["Rh", "2a", 0, 0.1916, 0], ["Rh", "2a", 0, 0.8173, 0], ["In", "2b", 0, 0.5437, 0.5]]}}, "values": {"formation_energy_eV_per_atom": -0.285, "energy_above_hull_meV_per_atom": 71, "cohesive_energy_eV_per_atom": 3.01, "band_gap_eV": 0.0, "states_at_fermi_level_per_eV_per_atom": 0.66, "unenhanced_sommerfeld_coefficient_mJ_per_K2_per_mol_of_atoms": 1.55, "density_g_per_cm3": 3.03, "volume_Å3_per_atom": 31.95, "magnetic_order": "none", "dimensions_of_bonding": 3, "is_polar": true, "nearest_neighbours_Å": {"Ca–Rh": 2.88, "Ca–In": 3.15}, "neighbours": {"Ca1": "2 Rh at 3.05 and 3.20 Å, 1 In at 3.15 Å and 8 Ca at 3.50 to 4.05 Å", "Ca2": "2 Rh at 2.95 and 3.07 Å, 1 In at 3.28 Å and 7 Ca (1 at 3.32 and 6 at 3.73 to 3.86 Å)", "Ca3": "2 Rh at 2.88 and 3.03 Å, 1 In at 3.17 Å and 7 Ca at 3.32 to 3.80 Å", "Ca4": "2 Rh at 2.89 and 3.01 Å (164° apart), 1 In at 3.41 Å and 8 Ca at 3.63 to 3.80 Å", "Rh1 and Rh2": "8 Ca at 2.88 to 3.20 Å", "In": "8 Ca at 3.15 to 3.41 Å"}, "lowest_mixture_of_other_formulas": [{"formula": "Ca5Rh2", "space_group": "C2/c", "share_of_atoms": 0.424, "formation_energy_eV_per_atom": -0.333, "structure_is_from": "Alexandria"}, {"formula": "Ca8In3", "space_group": "P-1", "share_of_atoms": 0.333, "formation_energy_eV_per_atom": -0.423, "structure_is_from": "the Materials Project"}, {"formula": "Ca3Rh", "space_group": "Pnma", "share_of_atoms": 0.242, "formation_energy_eV_per_atom": -0.305, "structure_is_by_analogy": true}], "energy_above_that_mixture_meV_per_atom": 71}, "notes_on_the_results": {"notes": ["No moments survive from a start with parallel spins."]}, "run_times": {"relaxation_and_ground_state": ["The learned potential PET-MAD, first guess at the structure, which DFT may not use (11 atoms): 10 s on 4 vCPUs (AMD EPYC).", "r²SCAN single point, 2 runs (11 atoms): 20 s (90 k-points, light settings) and 77 s (36 k-points, spin-polarised) on 4 vCPUs (AMD EPYC).", "r²SCAN single point, 2 runs (11 atoms): 17 s (288 k-points) and 24 s (90 k-points, spin-polarised, light settings) on 16 vCPUs (AMD EPYC).", "r²SCAN relaxation (11 atoms, 120 k-points, 4 steps): 21 s on 16 vCPUs (AMD EPYC).", "r²SCAN single point with band energies (11 atoms, 120 k-points, bands at 200 k-points): 42 s on 16 vCPUs (AMD EPYC).", "Together these used 35 vCPU-minutes."]}}